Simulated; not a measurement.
{"formula": "BaAuGa2Si", "space_group": "Imm2", "property": "electric field gradients and quadrupole couplings", "method": {"name": "r²SCAN", "program": "dft", "known_error": "These runs use's own PAW data, which differ from the ground state's."}, "notes": ["The gradients are for atoms at rest. Vzz is the tensor's principal value of largest size. A coupling is the size of eQVzz/h, for the isotope's tabulated quadrupole moment Q (Stone, IAEA, INDC(NDS)-0833, 2021). A site's number counts its element's sites in the structure's order.", "Spin–orbit coupling is left out, which can move the gradients at and beside Au. In our tests it moved some heavy elements' by next to nothing, and Bi's in Bi₂Se₃ by over half."], "caution": "Some of these results are doubtful; see the notes after them.", "structure": {"cell": {"a": 4.534, "b": 4.514, "c": 10.657}, "sites": [["Ba", "2a", 0, 0, 0], ["Au", "2b", 0, 0.5, 0.2459], ["Ga", "2a", 0, 0, 0.384], ["Ga", "2b", 0, 0.5, 0.7543], ["Si", "2a", 0, 0, 0.6263]], "relaxed_in": "r²SCAN", "starting_structure": "a calculated one from the Alexandria database"}, "values": {"sites": {"Ba": {"Vzz_1e21_V_per_m2": 1.4, "asymmetry": 0.02, "isotope": "137Ba", "quadrupole_coupling_size_MHz": 8.01, "highest_NQR_line_MHz": 4.0}, "Au": {"Vzz_1e21_V_per_m2": 13.5, "asymmetry": 0.96, "Vzz_axis": "along b", "isotope": "197Au", "quadrupole_coupling_size_MHz": 179, "highest_NQR_line_MHz": 102}, "Ga1": {"Vzz_1e21_V_per_m2": 0.78, "asymmetry": 0.2, "isotope": "69Ga", "quadrupole_coupling_size_MHz": 3.22, "highest_NQR_line_MHz": 1.62}, "Ga2": {"Vzz_1e21_V_per_m2": -6.38, "asymmetry": 0.07, "isotope": "69Ga", "quadrupole_coupling_size_MHz": 26.4, "highest_NQR_line_MHz": 13.2}, "Si": {"Vzz_1e21_V_per_m2": -1.17, "asymmetry": 0.23}}}, "ground_state": {"method": "r²SCAN", "program": "dft", "energy_above_hull_meV_per_atom": 57, "magnetic_order": "none"}, "notes_on_the_results": {"notes": ["By Löwdin's projections in the DFT code, Au's d orbitals hold 9.58 electrons, and dxy + dx²−y² − (dxz + dyz)/2 − dz² is −0.03, with z along the axis of Vzz. These counts move charge from anions to cations, so they compare only between sites with like neighbours, and to about 0.03 electron. A positive imbalance makes Vzz more positive, but uneven p orbitals, which aren't counted, often outweigh it.", "The gradient at Au is less sure than the known error says. Those of linear gold(I) were 11 to 38% too small, and those of square-planar gold(III) up to 1.9 mm/s off, most of all where the measured one is near zero.", "At Ba, Ga1, Ga2 and Si, a coarser mesh of k-points may change the gradient by up to a quarter, or by 0.04 × 10²¹ V/m² where it is small.", "Where the asymmetry is near 1, Vzz's sign and axis say little."]}, "run_times": {"this_property": ["r²SCAN single point with electric field gradients (5 atoms, 3,888 k-points): 2.9 min on 4 vCPUs (Intel Xeon).", "r²SCAN single point with electric field gradients on a coarser k-mesh as a check (5 atoms, 1,600 k-points): 42 s on 4 vCPUs (Intel Xeon).", "r²SCAN single point (5 atoms, 864 k-points): 35 s on 4 vCPUs (AMD EPYC).", "Together these used 17 vCPU-minutes."]}}